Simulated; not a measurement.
{"formula": "Ga4As3P", "space_group": "P-43m", "property": "Raman spectrum", "method": {"name": "harmonic modes at Γ, from force constants, Born charges and Raman tensors by perturbation theory in r²SCAN, with Placzek's formula for a powder's areas at 532 nm and 300 K, off resonance", "program": "The DFT code, with our own scripts for the modes, their symmetries and their areas", "known_error": "In our tests on 40 insulators, half of 110 measured Raman lines were met within 1.4%, and nine in ten within 7%; the line of largest area was the one that is measured strongest in 8 of 10 crystals (whose spectra we took from memory), and no efficiency was set against a measured one."}, "notes": ["Strongest means of largest area. Widths aren't calculated, and a narrow line may stand taller.", "The remaining notes are on the crystal's structure and ground state.", "The gap in r²SCAN is typically 20 to 30% too narrow, by our tests."], "caution": "Some of these results are doubtful; see the notes after them.", "values": {"lines_allowed_by_symmetry": 6, "strongest_line_cm-1": 264, "strongest_line_percent_of_area": 59, "strongest_line_efficiency_1e-9_per_cm_per_sr": 2000, "total_efficiency_1e-9_per_cm_per_sr": 3400, "lines": [{"frequency_cm-1": 91, "symmetry": "T2", "area_percent_of_strongest": 1, "kinetic_energy_and_motion": "Ga 68%, As 23%"}, {"frequency_cm-1": 236, "symmetry": "T2", "area_percent_of_strongest": 6, "kinetic_energy_and_motion": "As 84%; stretches Ga–As"}, {"frequency_cm-1": 238, "symmetry": "A1", "area_percent_of_strongest": 19, "kinetic_energy_and_motion": "Ga 100%"}, {"frequency_cm-1": 242, "symmetry": "E", "area_percent_of_strongest": "<1", "kinetic_energy_and_motion": "Ga 100%"}, {"frequency_cm-1": 264, "symmetry": "T2", "area_percent_of_strongest": 100, "kinetic_energy_and_motion": "As 51%, Ga 48%; stretches Ga–As"}, {"frequency_cm-1": 342, "symmetry": "T2", "area_percent_of_strongest": 44, "kinetic_energy_and_motion": "P 82%, Ga 18%; stretches Ga–P"}], "optical_modes_by_where_symmetry_allows_them": {"Raman": "A1 + E", "Raman and infrared": "4T2", "neither Raman nor infrared": "2T1"}, "mean_electronic_permittivity": 10.92}, "measured": ["Measured on GaP0.25As0.75 (alloy, F-43m): electronic permittivity 10.291 (single crystal, 300 K, infrared optical measurement).", "Measured on GaP0.25As0.75 (alloy): electronic permittivity 10.087 (single crystal, 87 K, infrared optical measurement)."], "structure": {"cell": {"a": 5.611}, "sites": [["Ga", "4e", 0.2457, 0.2457, 0.2457], ["As", "3c", 0, 0.5, 0.5], ["P", "1a", 0, 0, 0]], "relaxed_in": "r²SCAN", "starting_structure": "an ordered model of a disordered alloy, made by putting other elements into a structure from the Materials Project or the Crystallography Open Database and relaxing it with the learned potential PET-OMat"}, "ground_state": {"method": "r²SCAN", "program": "dft", "energy_above_hull_meV_per_atom": 5, "magnetic_order": "none"}, "notes_on_the_results": {"notes": ["With a least direct gap of only 1.28 eV in r²SCAN, the Raman strengths are rough, and in our test a gap of 1.2 eV gave ZnO the wrong strongest line. They grow fast as a gap narrows, so any error in the gap shows in them, and a laser of 2.33 eV that is near the real gap, or above it, gives other strengths, by resonance.", "Polar modes are given at their transverse frequencies, with only the Raman area that is scattered within about 15 cm⁻¹ of those. Their longitudinal and oblique waves scatter at other frequencies, up to 355 cm⁻¹, and are left out of the lines, the total and the shares.", "A separate calculation of its harmonic spectrum, by frozen waves, found no imaginary mode at its own wavevectors."]}, "run_times": {"this_property": ["r²SCAN DFPT Γ-point phonons, permittivity and Born charges with their ground state (8 atoms, 128 k-points, 432-point k-mesh for the density and further k-points of its own for the field's response): 66 s on 16 vCPUs (AMD EPYC).", "r²SCAN DFPT Raman tensors and χ⁽²⁾ with their ground state (8 atoms, 4×4×4 k-mesh, 10×10×10 k-mesh for the density and further k-points of its own for the field's response): 1.8 min on 16 vCPUs (AMD EPYC).", "Together these used 47 vCPU-minutes."]}}